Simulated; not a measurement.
{"formula": "BaMg2RhZn", "space_group": "P4/mmm", "property": "Bader charges", "method": {"name": "r²SCAN, with Bader's analysis of the density", "program": "our DFT code", "known_error": "In our tests on over 100 crystals, our DFT code's and VASP's mean charges of an element differed by 0.01 e in the median, and by about 0.3 e at most, in perchlorates, where our DFT code's match a calculation with all the electrons."}, "notes": ["A Bader charge is not an oxidation state: in a salt it's usually smaller, and in an alloy it also counts how the atoms share the space.", "Our own script averages the atoms' charges, and gives any maximum of the density on a bond between two like atoms of a non-metal or metalloid to those atoms.", "Electrons between the atoms, as in an electride, count as an atom's unless the density has a maximum there."], "values": {"mean_charges_e": {"Ba": 1.11, "Mg": 1.19, "Rh": -3.25, "Zn": -0.24}, "mean_basin_volumes_Å3": {"Ba": 30.8, "Mg": 11.8, "Rh": 47.8, "Zn": 24.7}}, "structure": {"cell": {"a": 5.03, "c": 5.012}, "sites": [["Ba", "1a", 0, 0, 0], ["Mg", "2e", 0, 0.5, 0.5], ["Rh", "1d", 0.5, 0.5, 0.5], ["Zn", "1c", 0.5, 0.5, 0]], "relaxed_in": "r²SCAN", "starting_structure": "a calculated one from the Alexandria database"}, "ground_state": {"method": "r²SCAN", "program": "our DFT code", "energy_above_hull_meV_per_atom": 48, "magnetic_order": "none"}, "run_times": {"this_property": ["Our DFT code, r²SCAN single point with Bader charges (5 atoms, 686 k-points): 14 s on 4 vCPUs (AMD EPYC)."]}}